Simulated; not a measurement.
{"formula": "Ru2Si", "space_group": "C2/m", "property": "Mössbauer parameters", "of": {"nucleus": "99Ru"}, "method": {"name": "r²SCAN", "program": "dft", "known_error": "In our tests its isomer shifts missed 11 measured ones by 0.06 mm/s on average, of a range of 1.9."}, "notes": ["The parameters are for atoms at rest. Velocities are for the γ ray of 89.4 keV. The coupling is eQVzz, for the excited level's tabulated quadrupole moment Q of +231 mb (Stone, IAEA, INDC(NDS)-0833, 2021). A site's number counts its element's sites in the structure's order.", "The isomer shift is against Ru metal, from the density at the nucleus by a straight line that is fitted to the measured shifts of 11 sites. Four of those are complex ions, which we calculated in salts of our own choice. We haven't compared this nucleus's calculated couplings with measured ones."], "caution": "The crystal's structure or ground state is in some doubt; see the notes after the results.", "values": {"sites": {"Ru1": {"isomer_shift_mm_per_s": -0.26, "quadrupole_coupling_mm_per_s": -0.12, "Vzz_1e21_V_per_m2": -1.53, "asymmetry": 0.19, "Vzz_axis": "at 36° to its shortest bond (to Si)"}, "Ru2": {"isomer_shift_mm_per_s": -0.15, "quadrupole_coupling_mm_per_s": -0.42, "Vzz_1e21_V_per_m2": -5.43, "asymmetry": 0.08, "Vzz_axis": "towards a neighbouring Si"}}, "mean_isomer_shift_mm_per_s": -0.21}, "structure": {"cell": {"a": 10.109, "b": 2.833, "c": 5.633, "beta": 105.68}, "sites": [["Ru", "4i", 0.0279, 0, 0.2722], ["Ru", "4i", 0.3087, 0, 0.3524], ["Si", "4i", 0.3549, 0, 0.9563]], "relaxed_in": "r²SCAN", "starting_structure": "a calculated one from the Alexandria database"}, "ground_state": {"method": "r²SCAN", "program": "dft", "energy_above_hull_meV_per_atom": 61, "magnetic_order": "none"}, "notes_on_the_results": {"notes": ["By Löwdin's projections, Ru1's d orbitals hold 7.37 electrons, and dxy + dx²−y² − (dxz + dyz)/2 − dz² is 0.00, with z along the axis of Vzz; Ru2's d orbitals hold 7.32 electrons, and dxy + dx²−y² − (dxz + dyz)/2 − dz² is −0.14, with z along the axis of Vzz. These counts move charge from anions to cations, so they compare only between sites with like neighbours, and to about 0.03 electron. A positive imbalance makes Vzz more positive, but uneven p orbitals, which aren't counted, often outweigh it.", "The remaining notes are on the crystal's structure and ground state.", "Another structure of this formula, one from the Materials Project in space group Pnma, lies 22 meV per atom below the crystal."]}, "run_times": {"this_property": ["r²SCAN single point with electric field gradients, 2 runs (6 atoms): 16 s (2,940 k-points) and 21 s (6,144 k-points) on 16 vCPUs (AMD EPYC).", "r²SCAN single point (6 atoms, 1,120 k-points): 22 s on 4 vCPUs (AMD EPYC).", "Together these used 11 vCPU-minutes."]}}